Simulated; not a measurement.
{"formula": "Gd3NpO4Br4", "space_group": "Amm2", "property": "a calculation that gave no result", "of": {"calculation": "harmonic phonons", "settings": {"functional": "r2SCAN", "listed": true}}, "method": {"name": "harmonic phonons, for the crystal as relaxed in r²SCAN+rVV10", "program": "dft"}, "notes": ["The remaining notes are on the crystal's structure and ground state.", "A partly filled 5f shell has several states in r²SCAN, and a calculation can end in one that is up to 0.1 eV per atom above the lowest, with another gap and another ranking of the magnetic orders.", "The ground state's moments on neptunium are the spins alone, without the orbital moments that spin–orbit coupling brings. The real moments on neptunium, and their order, may be quite different, or they may vanish.", "r²SCAN puts the filled 5f levels of neptunium too high and the empty ones too low, so the real gap may be much wider than r²SCAN's, as it was by 1.5 to 2 eV in our tests of three dioxides.", "With spin–orbit coupling a gap in r²SCAN+rVV10 is usually too narrow, so it needn't be nearer the real one than the gap without.", "r²SCAN+rVV10 can choose the wrong magnetic order, or give one to a crystal that really has none."], "caution": "The crystal's structure or ground state is in some doubt; see the notes after the results.", "structure": {"cell": {"a": 3.911, "b": 7.833, "c": 15.884}, "sites": [["Gd", "2a", 0, 0, 0], ["Gd", "4e", 0.5, 0.2508, 0.144], ["Np", "2a", 0, 0, 0.4908], ["O", "2b", 0.5, 0, 0.0729], ["O", "2b", 0.5, 0, 0.5708], ["O", "4d", 0, 0.2507, 0.5718], ["Br", "2a", 0, 0, 0.2455], ["Br", "2a", 0, 0, 0.7418], ["Br", "4e", 0.5, 0.2407, 0.8983]], "relaxed_in": "r²SCAN+rVV10", "starting_structure": "a calculated one, made by putting other elements into a structure from the Materials Project or the Crystallography Open Database and relaxing it with the learned potential PET-OMat"}, "ground_state": {"method": "r²SCAN+rVV10", "program": "dft", "energy_above_hull_meV_per_atom": 0, "magnetic_order": "antiferromagnetic"}, "notes_on_the_results": {"notes": ["It was stopped before it finished.", "The remaining notes are on the crystal's structure and ground state.", "In its magnetic order, a distortion shifts atoms by up to 0.04 Å, which is averaged out in the structure that is given."]}, "run_times": {"this_calculation": ["r²SCAN+rVV10 single point, 115 runs (spin-polarised): from 6.1 min (24 atoms, 48 k-points) to 4.7 h (48 atoms, 24 k-points) on 16 vCPUs, summing to 109 h.", "r²SCAN+rVV10 single point (48 atoms, 24 k-points, spin-polarised): 31 min on 32 vCPUs (Intel Xeon).", "r²SCAN+rVV10 single point, with its SCF unconverged, 49 runs (48 atoms, 24 k-points, spin-polarised): 26 to 95 min each on 16 vCPUs, summing to 45 h.", "PBEsol+U single point (24 atoms, 16 k-points, spin-polarised): 2.7 min on 4 vCPUs (Intel Xeon).", "PBEsol+U search for the lowest filling of the orbitals (24 atoms, 6 k-points, spin-polarised, light settings): 4.8 min on 4 vCPUs (Intel Xeon).", "Together these used 2478 vCPU-hours."]}}